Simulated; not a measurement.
{"what": "The least recoil energy that knocks AlF off a surface, as in sputtering and in the ion step of plasma atomic layer etching", "surface": "fluorinated α-Al₂O₃(0001), with 15.3 bridging F per nm², then modified (O replaced by 2 F: 6 in the cell, or 4.4 per nm²)", "kick": "It's given to the group AlF, led by its Al, with ligands that it shared with its neighbours, along the outward normal. All its atoms get the same velocity, whereas a real collision usually hits one. Of a recoil of the Al alone, only 59% would be the motion of the group as a whole, so its threshold could be quite different.", "series": "Other records change the material, its ending, the modifier, its coverage, the kicked atoms or the angle.", "method": "Born–Oppenheimer molecular dynamics in plane-wave PAW DFT, with r²SCAN in VASP, a cutoff of 400 eV and no dipole correction. It has Γ alone, Gaussian smearing of 0.08 eV, whose free energy it follows, and the PAW files Al, F and O.", "search": "The kicked atoms are given one common velocity, and the rest start still, at 0 K. Velocity Verlet moves them on VASP's forces, with no thermostat and a time step that keeps each move under about 0.1 Å. As bonds stretch, the electrons are solved again from spin-polarised starts, and a lower state is taken. A trial near the threshold then goes back to about where that state became the lower. The energy that it still gains is added to the outward motion of the kicked atoms and their ligands. A trial ends once the leading atom has turned back, or has come clear, with whatever it carries, by 2.5 Å more than the covalent radii's sum and at least 4 Å, or by 0.8 Å less once it's over the whole slab and pulled by under 0.2 eV/Å. One that does neither in 1.6 ps or 700 steps, or that nears the slab's next image, counts as not leaving. One that is clear counts as leaving if it has energy to spare. That is its kinetic energy along the normal, less the binding that remains and the numerical drift of the total energy, of which a hot molecule, or one with atoms that weren't kicked, is charged only its rise's share. The binding comes from the slab and the fragment calculated apart, each neutral and as it stands. Kicks are tried until one that takes it off and one that doesn't lie within 6%. That assumes that a stronger kick never does less, which can fail where the atom runs into others or can take them with it. Where that seemed likely, a weaker kick was tried too.", "limits": "This is one site and one direction, and counts only the first flight. What leaves is taken to be neutral, and the electrons stay in their lowest state that was found. Their total spin is free to change, which a real flight may be too quick for, and would then cost more. There are no vibrations, which would spread the threshold, and no spin–orbit coupling, which would lower it for a heavy open-shell atom. It isn't the ion energy at which sputtering begins, since an ion passes on only part of its energy, and that has to be turned outwards.", "check_against_measurements": "Three thresholds in r²SCAN were checked against electron-beam damage. A threshold's largest part is the energy to free an atom, which was checked by 24 elements' cohesive energies, without zero-point or spin–orbit terms. In r²SCAN those are a mean of 0.36 eV (6%) off, and the differences between elements 0.51 eV (25%), of which 94% have the right sign. The three thresholds meet the marks that were set beforehand, and those differences miss theirs, of 20%. Neither check has a surface of this sort, so it's unchecked.", "slab": "Al₄₂F₅₄O₃₆, over 137 Å². The slab was cut from the bulk crystal, with 4 Al–O₃–Al layers, of which the lowest is held. Each outer Al and its three O were replaced by three F. Its back has the same ending, which is held too. The modified layer is the lowest, in r²SCAN+rVV10 in our DFT code, of those that learned potentials proposed after 11,562 trial structures. A plasma leaves a layer that is less ordered, and often thicker. Its lattice is r²SCAN+rVV10's, from our DFT code. Its free atoms were relaxed in r²SCAN in VASP, to a largest force of 0.03 eV/Å.", "threshold_in_r²SCAN": {"eV": 9.73, "between_eV": [9.564, 10.09], "found": "where the spare energy vanishes, by interpolation", "the_Al_leaves_just_above_it_as": "AlF₃"}, "the_kicked_atoms": {"about": "In r²SCAN, before the kick. Bonds are judged by distance, up to 1.25 times the covalent radii's sum, but none is counted between a compound's cations, and only one for an H on a non-metal. Bader's charges scatter by about 0.1 e between like atoms.", "kicked_mass_Da": 46.0, "depth_of_the_Al_under_the_highest_atom_Å": 1.17, "bonds_to_the_rest_Å": {"Al–F": [1.79, 1.79, 1.83, 1.83, 1.83], "F–Al": [1.85]}, "bonds_within_the_group_Å": {"Al–F": [1.79]}, "in_the_way": "Going straight, a kicked Al would pass 1.57 Å from F 128. They're 1.79 Å apart at rest, and their covalent radii sum to 1.78. That atom is carried off too.", "Bader_charges_e": {"the_kicked_Al": 2.55, "the_whole_group": 1.7, "mean_of_the_atoms_that_hold_it": {"Al": 2.54, "F": -0.85}}, "the_slab's_gap_on_these_k_points_eV": 6.91}, "frozen_removal_energy": {"about": "The energy to take the kicked atoms far away with every atom frozen, theirs and the slab's, as single points on the r²SCAN structure. The slab and the free atoms are each neutral, and each the lowest that a few starting spins led to. The other methods start from r²SCAN's electronic states, and only rVV10 has long-range dispersion. Nothing relaxes, so it's more than a desorption energy.", "eV": {"r²SCAN": 15.3, "r²SCAN+rVV10": 15.49, "PBEsol": 14.3, "RPBE": 12.63, "HSE06": 15.38}, "the_methods": "agree that it costs energy", "spread_eV": 2.86, "spread_%_of_r²SCAN's": 18.7, "moments_in_r²SCAN_μB": {"free AlF": 0, "the slab that is left": 2.0}}, "trials_in_r²SCAN": [{"kick_eV": 7.818, "outcome": "the Al turned back", "after_fs": 285, "steps_calculated": 105, "highest_rise_of_the_group's_centre_Å": 3.29, "drift_of_the_total_energy_%_of_the_kick": 5.6}, {"kick_eV": 9.564, "outcome": "AlF₃ comes clear, but would fall back", "after_fs": 237, "steps_calculated": 94, "highest_rise_of_the_group's_centre_Å": 4.57, "spare_eV": -0.18, "drift_of_the_total_energy_%_of_the_kick": 3.4}, {"kick_eV": 10.09, "outcome": "AlF₃ leaves", "after_fs": 189, "steps_calculated": 80, "highest_rise_of_the_group's_centre_Å": 4.72, "kinetic_energy_along_the_normal_eV": 0.6, "binding_that_remains_eV": 0.09, "spare_eV": 0.38, "drift_of_the_total_energy_%_of_the_kick": 1.9}, {"kick_eV": 13.03, "outcome": "AlF₃ leaves", "after_fs": 103, "steps_calculated": 63, "highest_rise_of_the_group's_centre_Å": 4.43, "kinetic_energy_along_the_normal_eV": 4.3, "binding_that_remains_eV": 0.07, "spare_eV": 4.13, "drift_of_the_total_energy_%_of_the_kick": 1.0}, {"kick_eV": 21.72, "outcome": "AlF₃ leaves", "after_fs": 76, "steps_calculated": 66, "highest_rise_of_the_group's_centre_Å": 4.79, "kinetic_energy_along_the_normal_eV": 10.08, "binding_that_remains_eV": 0.03, "spare_eV": 9.9, "drift_of_the_total_energy_%_of_the_kick": 0.9}], "the_slowest_flight_that_left": {"about": "In r²SCAN, after the kick of 10.09 eV. The rise, the kinetic energy and the pull are along the normal, for the centre of mass of the kicked atoms with any ligands that hung on them, less any that have broken away. Their moment is that within the PAW spheres, which hold only part of it.", "columns": ["fs", "rise_Å", "kinetic_energy_eV", "the_cell's_potential_energy_eV", "pull_back_eV_per_Å", "moment_μB"], "rows": [[8.42, 0.53, 8.01, 1.9, 5.96, 0.0], [18.11, 1.03, 5.46, 3.15, 3.94, 0.0], [28.96, 1.51, 3.75, 3.91, 3.47, 0.0], [44.21, 2.03, 2.08, 3.79, 2.17, 0.0], [62.19, 2.54, 1.86, 4.72, 0.95, 0.0], [80.76, 3.0, 1.08, 5.51, 1.62, 0.0], [109.63, 3.54, 0.72, 6.06, 0.53, 0.0], [137.94, 4.02, 0.57, 6.41, 1.68, 0.0], [173.94, 4.52, 0.81, 7.2, 2.17, 0.0]], "hardest_pull_eV_per_Å": 5.96, "at_a_rise_of_Å": 0.53, "as_AlF₃_comes_clear": {"angle_from_the_normal_deg": 22, "kinetic_energy_of_its_sideways_motion_eV": 0.09, "kinetic_energy_of_its_rotation_and_vibration_eV": 0.65, "kinetic_energy_of_the_slab_eV": 1.94, "largest_move_of_an_atom_of_the_slab_Å": 3.46}}, "tests_of_the_method": {"The frozen removal energy in r²SCAN on a shifted 2×2 mesh": {"eV": 15.3, "difference_eV": 0.0, "difference_%": 0.0}}, "structure": {"about": "In Å, with atoms counted from 0.", "cell": [[12.576, 0.0, 0.0], [-6.288, 10.891, 0.0], [0.0, 0.0, 22.7]], "symbols": ["F", "F", "F", "F", "F", "F", "F", "F", "F", "F", "F", "F", "F", "F", "F", "F", "F", "F", "F", "F", "F", "Al", "Al", "Al", "Al", "Al", "Al", "Al", "Al", "Al", "Al", "Al", "Al", "Al", "Al", "O", "O", "O", "O", "O", "O", "O", "O", "O", "O", "O", "O", "O", "O", "O", "O", "O", "O", "O", "O", "O", "Al", "Al", "Al", "Al", "Al", "Al", "Al", "Al", "Al", "Al", "Al", "Al", "Al", "Al", "O", "O", "O", "O", "O", "O", "O", "O", "O", "O", "O", "O", "O", "O", "Al", "Al", "Al", "Al", "Al", "Al", "Al", "Al", "Al", "Al", "Al", "Al", "Al", "Al", "F", "F", "F", "F", "F", "F", "F", "F", "F", "F", "F", "F", "F", "F", "F", "F", "F", "F", "F", "F", "F", "F", "F", "O", "F", "F", "F", "F", "F", "F", "F", "F", "F", "F"], "positions": [[10.91, 0.64, 2.0], [2.077, 10.684, 2.0], [-0.618, 2.905, 2.0], [9.472, 2.679, 2.0], [0.489, 5.791, 2.0], [-2.563, 5.307, 2.0], [4.082, 8.903, 2.0], [4.981, 4.235, 2.0], [-1.516, 7.573, 2.0], [-4.002, 7.347, 2.0], [5.521, 6.863, 2.0], [2.975, 6.017, 2.0], [6.568, 9.129, 2.0], [-0.409, 10.459, 2.0], [1.928, 3.751, 2.0], [-3.462, 9.975, 2.0], [7.466, 4.461, 2.0], [6.419, 2.195, 2.001], [1.03, 8.419, 2.001], [3.873, 1.349, 2.001], [1.388, 1.123, 2.001], [3.594, 10.373, 2.824], [4.492, 5.705, 2.824], [0.001, 7.261, 2.824], [-4.49, 8.817, 2.824], [8.984, 4.149, 2.824], [5.391, 1.038, 2.824], [0.899, 2.593, 2.824], [10.786, 2.061, 3.146], [-2.709, 6.743, 3.147], [5.391, 8.298, 3.145], [1.807, 5.198, 3.146], [0.906, 9.846, 3.154], [2.685, 0.517, 3.153], [6.293, 3.64, 3.155], [4.236, 7.143, 4.058], [2.293, 2.131, 4.069], [7.887, 3.174, 4.07], [6.968, 7.875, 4.058], [9.572, 0.921, 4.032], [4.277, 0.088, 4.08], [-0.181, 1.644, 4.085], [-4.779, 10.295, 4.084], [-1.133, 6.288, 4.06], [2.458, 9.383, 4.085], [0.623, 4.062, 4.06], [-0.295, 8.699, 4.07], [5.126, 2.477, 4.08], [10.394, 3.654, 4.06], [4.968, 9.876, 4.058], [5.917, 5.216, 4.085], [6.77, 0.547, 4.08], [-3.089, 8.365, 4.033], [1.363, 6.799, 4.085], [8.702, 5.56, 4.085], [3.401, 4.716, 4.033], [8.074, 1.544, 4.888], [-0.897, 4.668, 4.906], [2.745, 7.716, 4.949], [3.611, 3.107, 4.888], [-1.8, 9.352, 4.888], [-0.078, -0.01, 4.95], [7.217, 6.297, 4.951], [9.063, 4.073, 5.369], [-0.104, 7.232, 5.37], [5.39, 1.038, 5.444], [0.926, 2.7, 5.369], [4.468, 5.676, 5.395], [3.582, 10.408, 5.395], [-4.454, 8.809, 5.395], [0.191, 5.673, 6.244], [-2.311, 5.109, 6.244], [9.215, 2.486, 6.239], [-1.555, 7.893, 6.24], [11.167, 0.496, 6.116], [-0.677, 10.294, 6.276], [3.865, 1.664, 6.276], [-0.572, 3.223, 6.243], [6.696, 2.046, 6.276], [2.224, 3.625, 6.239], [8.347, 0.092, 6.264], [-3.195, 9.841, 6.264], [4.732, 4.071, 6.265], [8.321, 7.197, 6.117], [10.903, 1.944, 7.149], [1.85, 5.359, 7.149], [-2.868, 6.702, 7.149], [2.727, 0.493, 7.24], [5.39, 8.298, 9.515], [0.906, 9.896, 7.241], [6.251, 3.615, 7.241], [3.55, 3.148, 7.483], [-0.897, 4.668, 7.506], [2.578, 7.874, 9.378], [-1.804, 9.281, 7.484], [8.138, 1.577, 7.483], [0.139, 0.054, 9.377], [7.165, 6.076, 9.377], [3.115, 4.64, 8.305], [-1.85, 3.423, 8.294], [0.658, 4.463, 8.294], [-2.878, 8.158, 8.306], [2.537, 1.957, 8.314], [1.692, 6.747, 8.304], [-1.499, 6.116, 8.294], [-4.754, 10.589, 8.356], [9.647, 1.205, 8.304], [-0.267, 9.0, 8.315], [7.09, 0.439, 8.354], [-2.266, 10.758, 8.352], [-0.392, 1.386, 8.303], [2.19, 9.259, 8.357], [5.06, 2.807, 8.354], [7.614, 3.049, 8.315], [8.584, 5.87, 8.304], [6.16, 5.046, 8.356], [5.24, 9.85, 8.553], [4.121, 7.393, 8.552], [6.808, 7.651, 8.551], [1.152, 8.318, 6.202], [5.816, 6.557, 6.127], [2.972, 6.311, 6.116], [0.382, 1.027, 10.684], [6.685, 9.536, 6.127], [3.67, 8.8, 6.126], [7.493, 4.617, 6.202], [1.239, 1.069, 6.202], [0.217, -1.493, 10.386], [5.788, 6.783, 10.386], [3.878, 8.715, 10.385], [7.887, 5.38, 10.684], [1.616, 7.594, 10.684]], "held_atoms": [0, 1, 2, 3, 4, 5, 6, 7, 8, 9, 10, 11, 12, 13, 14, 15, 16, 17, 18, 19, 20, 21, 22, 23, 24, 25, 26, 27], "kicked_atoms": [88, 127], "direction_of_the_kick": [0, 0, 1], "moves_of_over_0.2_Å_by_the_end_of_the_trial_at_10.09_eV": {"O 74": [0.03, -0.15, 0.25], "O 77": [-0.01, -0.18, 0.18], "Al 84": [0.15, -0.34, 0.47], "Al 87": [0.0, -0.05, 0.24], "Al 88": [-0.75, 0.22, 4.4], "Al 92": [0.0, -0.22, 0.09], "Al 93": [-0.27, -0.03, 0.15], "Al 96": [0.57, 0.4, 0.86], "Al 97": [0.28, -0.36, 0.21], "F 99": [0.39, -0.31, 0.38], "F 104": [0.24, -0.09, -0.01], "F 105": [0.02, 0.04, 0.43], "F 106": [-0.2, -0.02, 0.17], "F 110": [-0.31, -0.55, 0.75], "F 114": [0.29, -0.23, 0.21], "F 115": [0.15, 0.16, 0.0], "F 116": [1.29, 0.78, 3.12], "F 117": [-0.18, 0.11, 1.21], "F 118": [0.44, -0.33, 1.37], "F 122": [1.38, 0.75, -0.13], "F 126": [-0.06, -0.05, 0.21], "F 127": [-1.75, -0.99, 5.17], "F 128": [-0.07, 0.94, 2.38], "F 129": [-0.33, 0.87, 2.84], "F 130": [-0.39, -0.77, 0.1], "F 131": [-0.23, 0.38, 0.19]}}, "run_times": ["r²SCAN relaxation in VASP (132 atoms): 522 s on 32 vCPUs (AMD EPYC).", "single point in VASP (r²SCAN), 8 runs (128 to 132 atoms): 87 to 1,028 s each on 32 vCPUs (AMD EPYC).", "single points of a free atom or molecule in VASP, in several spin states (r²SCAN), 5 runs (2 to 4 atoms): 31 to 57 s each on 16 vCPUs (AMD EPYC, Intel Xeon).", "a leg of a r²SCAN trajectory in VASP, 9 runs (132 atoms): 484 to 4,822 s each on 32 vCPUs (AMD EPYC).", "single points in VASP (r²SCAN, r²SCAN+rVV10, PBEsol, RPBE), 2 runs (130 to 132 atoms): 135 to 313 s each on 32 vCPUs (AMD EPYC).", "single points of a free atom or molecule in VASP, in several spin states (r²SCAN, r²SCAN+rVV10, PBEsol, RPBE) (2 atoms): 80 s on 16 vCPUs (AMD EPYC).", "r²SCAN single point in VASP, with Bader's charges by critic2 (132 atoms): 147 s on 32 vCPUs (AMD EPYC).", "single points in VASP (r²SCAN, HSE06), 2 runs (130 to 132 atoms): 1,142 to 1,778 s each on 32 vCPUs (AMD EPYC, Intel Xeon).", "single points of a free atom or molecule in VASP, in several spin states (r²SCAN, HSE06) (2 atoms): 58 s on 16 vCPUs (Intel Xeon)."]}